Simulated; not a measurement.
{"formula": "Nb2Mn3Ni", "space_group": "R-3m", "property": "Bader charges", "method": {"name": "r²SCAN, with Bader's analysis of the density", "program": "our DFT code", "known_error": "In our tests on over 100 crystals, our DFT code's and VASP's mean charges of an element differed by 0.01 e in the median, and by about 0.3 e at most, in perchlorates, where our DFT code's match a calculation with all the electrons."}, "notes": ["A Bader charge is not an oxidation state: in a salt it's usually smaller, and in an alloy it also counts how the atoms share the space.", "Our own script averages the atoms' charges, and gives any maximum of the density on a bond between two like atoms of a non-metal or metalloid to those atoms.", "Electrons between the atoms, as in an electride, count as an atom's unless the density has a maximum there.", "The remaining notes are on the crystal's structure and ground state.", "A non-collinear magnetic order, of which none was calculated, may be lower.", "r²SCAN can give a metal moments that are too large, or that the real one lacks, and can choose the wrong order.", "r²SCAN's large moments on Mn made several metals' volumes over 5% too large in our tests."], "caution": "The crystal's structure or ground state is in some doubt; see the notes after the results.", "structure": {"cell": {"a": 4.958, "c": 12.011}, "sites": [["Nb", "6c", 0, 0, 0.376], ["Mn", "9d", 0.5, 0, 0.5], ["Ni", "3a", 0, 0, 0]], "relaxed_in": "r²SCAN", "starting_structure": "a calculated one from the Alexandria database"}, "values": {"mean_charges_e": {"Nb": 0.7, "Mn": -0.15, "Ni": -0.94}, "mean_basin_volumes_Å3": {"Nb": 15.9, "Mn": 13.1, "Ni": 14.3}}, "ground_state": {"method": "r²SCAN", "program": "our DFT code", "energy_above_hull_meV_per_atom": 38, "magnetic_order": "antiferromagnetic"}, "notes_on_the_results": {"notes": ["The remaining notes are on the crystal's structure and ground state.", "Another structure of this formula, one from Alexandria in space group P6_3/mmc, lies 7 meV per atom below the crystal.", "In its magnetic order, a distortion strains the crystal by up to 0.6% and shifts atoms by up to 0.09 Å, which is averaged out in the structure that is given."]}, "run_times": {"this_property": ["Our DFT code, r²SCAN single point with Bader charges (12 atoms, 500 k-points, spin-polarised): 1.9 min on 16 vCPUs (Intel Xeon)."]}}